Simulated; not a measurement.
{"material": "amorphous Al₀.₆Mg₀.₄O₁.₃ on GaN", "family": "amorphous insulators on GaN and silicon carbide", "design": {"channel": "GaN", "host": "Al", "guest": "Mg", "share": 0.4, "nitrogen": 0}, "what": "one cell of amorphous Al₀.₆Mg₀.₄O₁.₃", "formula": "Al34Mg23O74", "method": "Quenched from the melt with the learned potential PET-MAD, which also gave the vibrations, and relaxed with its cell in r²SCAN (our DFT code). The gap with vibrations is from one snapshot, so its difference from the gap at rest is noisy. A gap is at Γ. It passes over one filled level for every 20 anions, and up to as many empty ones that are spread over fewer than ten atoms. The optical permittivity is from r²SCAN in VASP.", "check_against_measurements": {"summary": "Barriers for holes were compared with 18 photoemission values from three groups, mostly of simple oxides on GaN. A change of insulator within one group's values was 0.63 eV off, against 1.03 eV for predicting no change, but among the metal oxides alone it was hardly better than predicting no change. Barriers for electrons failed the same check (1.6 eV off, no better than no change), and oxynitrides, the interface's own dipole and the other properties are unchecked.", "properties": {"barrier for holes": {"bar": "missed, with an error in a change of 0.63 eV, where 0.5 was allowed and predicting no change gives 1.03", "least_change_taken_as_resolved": "0.65 eV"}}, "failed": {"barrier for electrons": "an error in a change of 1.63 eV, against a bar of 0.50 and 1.60 for predicting no change"}}, "known_limit": "Against 12 measured cases on GaN and SiC, ten of this method's conduction edges were within about 0.8 eV, as often high as low. MgO's was about 3 eV too low, and that of an oxide of Al and Ti 1.5 eV too high. So a change in the barrier for electrons between insulators was no better than predicting none.", "caveats": ["By our own rule, a cell is partly crystallised if its cations' strongest Bragg peak is over half a perfect crystal's. Glassy ones have 0.15 to 0.4 of it, and some lie between.", "The hybrid's gaps of these glasses can miss those of real films by about 2 eV either way. Silica's is 9.9 eV against a measured 8.9 (Afanas'ev and Stesmans, 2000), and MgO's barriers on GaN are 2.3 eV for holes and 0.1 for electrons, against a measured 1.2 and 2.8 (Supardan and colleagues, 2019)."], "quench_ps": 14.7, "partly_crystallised": false, "density_g_cm3": 2.907, "optical_permittivity_zz": 2.689, "gap_ev": {"r2scan": 4.156, "hse06": 5.212, "dielectric_dependent_pbe0": 7.155, "dielectric_dependent_pbe0_with_vibrations": 6.918}, "cations": {"Al": {"anions_around": 4.235, "median_bond_angstrom": 1.786}, "Mg": {"anions_around": 4.783, "median_bond_angstrom": 2.053}}, "largest_force_left_ev_angstrom": 0.015, "structure_from_learned_potential": {"lattice_angstrom": [[11.509, 0.0, 0.0], [0.0, 11.509, 0.0], [0.0, 0.0, 11.509]], "sites_fractional": [["O", 0.2744, 0.7804, 0.1319], ["O", 0.6089, 0.4184, 0.2018], ["Al", 0.0289, 0.6749, 0.7301], ["O", 0.7769, 0.5373, 0.968], ["O", 0.0125, 0.303, 0.7625], ["Al", 0.0994, 0.9431, 0.5905], ["O", 0.398, 0.3493, 0.5375], ["Mg", 0.7127, 0.6296, 0.5008], ["O", 0.4962, 0.1879, 0.3865], ["Al", 0.0427, 0.3322, 0.5155], ["O", 0.2399, 0.6092, 0.5388], ["Al", 0.0189, 0.2509, 0.913], ["O", 0.4331, 0.9423, 0.5212], ["Al", 0.1692, 0.9032, 0.8345], ["O", 0.4383, 0.9745, 0.9654], ["Al", 0.9183, 0.0407, 0.7589], ["O", 0.0598, 0.4413, 0.4099], ["Mg", 0.2619, 0.2199, 0.5616], ["Al", 0.7788, 0.8836, 0.063], ["O", 0.2918, 0.962, 0.7669], ["Al", 0.3819, 0.2137, 0.055], ["Al", 0.2027, 0.4161, 0.031], ["Al", 0.8792, 0.6539, 0.9499], ["Al", 0.7818, 0.1328, 0.2777], ["O", 0.7374, 0.6329, 0.2079], ["O", 0.8185, 0.7678, 0.4082], ["Al", 0.4905, 0.7126, 0.7671], ["O", 0.1437, 0.7505, 0.8129], ["O", 0.8994, 0.3697, 0.561], ["Mg", 0.1019, 0.7953, 0.0808], ["Al", 0.3069, 0.6901, 0.256], ["O", 0.3857, 0.4155, 0.2882], ["O", 0.344, 0.3634, 0.0678], ["O", 0.7691, 0.4963, 0.3976], ["O", 0.5762, 0.8133, 0.3807], ["O", 0.5758, 0.8384, 0.8024], ["O", 0.9885, 0.8119, 0.2206], ["O", 0.4406, 0.6288, 0.2072], ["Al", 0.8592, 0.7276, 0.2631], ["Al", 0.8807, 0.7998, 0.5437], ["Mg", 0.4124, 0.0687, 0.8257], ["Mg", 0.1001, 0.6205, 0.4378], ["O", 0.5045, 0.1891, 0.1433], ["Mg", 0.4917, 0.2595, 0.645], ["Mg", 0.6465, 0.2769, 0.1221], ["Mg", 0.4146, 0.4274, 0.8961], ["Al", 0.3974, 0.3074, 0.3909], ["O", 0.7883, 0.965, 0.7479], ["O", 0.7737, 0.389, 0.7705], ["O", 0.8978, 0.691, 0.8017], ["O", 0.0256, 0.1975, 0.4512], ["O", 0.7406, 0.766, 0.6102], ["O", 0.5459, 0.7686, 0.0417], ["Mg", 0.6319, 0.6273, 0.9752], ["Al", 0.963, 0.9595, 0.2204], ["Mg", 0.344, 0.9398, 0.0986], ["O", 0.1471, 0.9398, 0.9868], ["O", 0.4361, 0.2233, 0.9123], ["O", 0.9199, 0.1325, 0.8767], ["O", 0.6872, 0.2849, 0.9603], ["Mg", 0.7204, 0.9071, 0.3603], ["O", 0.7639, 0.2165, 0.4029], ["Mg", 0.3034, 0.4716, 0.6029], ["O", 0.7503, 0.842, 0.2052], ["Mg", 0.7521, 0.7973, 0.7829], ["Al", 0.3166, 0.7383, 0.5419], ["Mg", 0.8964, 0.0986, 0.4869], ["O", 0.2343, 0.5606, 0.99], ["Mg", 0.2073, 0.4169, 0.2982], ["Mg", 0.8115, 0.1056, 0.0032], ["O", 0.165, 0.3529, 0.6119], ["O", 0.8995, 0.9771, 0.0817], ["Al", 0.5634, 0.895, 0.9498], ["O", 0.8535, 0.1507, 0.6557], ["O", 0.1921, 0.5965, 0.2831], ["O", 0.2531, 0.253, 0.3829], ["O", 0.0952, 0.5442, 0.771], ["O", 0.9602, 0.6147, 0.3137], ["O", 0.9986, 0.6614, 0.0414], ["O", 0.8721, 0.0217, 0.3279], ["O", 0.3691, 0.6862, 0.8539], ["Mg", 0.15, 0.1187, 0.3682], ["O", 0.1926, 0.0574, 0.5353], ["Al", 0.9185, 0.4763, 0.3584], ["Al", 0.504, 0.096, 0.26], ["Al", 0.7928, 0.3953, 0.9248], ["Al", 0.7352, 0.4882, 0.2436], ["O", 0.3349, 0.7697, 0.3862], ["O", 0.7735, 0.7663, 0.9662], ["O", 0.6006, 0.6061, 0.8005], ["O", 0.9235, 0.3527, 0.976], ["O", 0.4528, 0.7285, 0.6186], ["Al", 0.1369, 0.0691, 0.0807], ["Al", 0.2315, 0.6108, 0.8414], ["O", 0.1108, 0.409, 0.1531], ["Al", 0.6424, 0.4768, 0.7303], ["O", 0.6519, 0.4954, 0.5846], ["O", 0.798, 0.2001, 0.1479], ["Al", 0.7044, 0.0816, 0.6729], ["O", 0.2206, 0.8503, 0.5855], ["O", 0.8706, 0.4141, 0.2268], ["O", 0.0516, 0.1861, 0.0508], ["Al", 0.8786, 0.303, 0.6954], ["Mg", 0.5967, 0.7381, 0.2104], ["O", 0.6761, 0.0099, 0.5326], ["O", 0.4968, 0.5215, 0.0167], ["Al", 0.1421, 0.3975, 0.7652], ["O", 0.1594, 0.3333, 0.9087], ["O", 0.4199, 0.9708, 0.259], ["Mg", 0.3906, 0.6723, 0.0283], ["O", 0.6827, 0.9827, 0.9986], ["O", 0.5401, 0.3681, 0.7773], ["O", 0.3765, 0.1353, 0.6578], ["Mg", 0.9614, 0.3091, 0.1337], ["O", 0.2829, 0.1073, 0.0926], ["Al", 0.633, 0.1416, 0.454], ["Mg", 0.0565, 0.5725, 0.1728], ["O", 0.099, 0.0304, 0.2272], ["Mg", 0.5821, 0.853, 0.5737], ["O", 0.5969, 0.121, 0.7775], ["Al", 0.4633, 0.4752, 0.1659], ["O", 0.2952, 0.4698, 0.7744], ["O", 0.6427, 0.2263, 0.5828], ["Al", 0.4391, 0.8811, 0.3815], ["Al", 0.3193, 0.9922, 0.6144], ["O", 0.9558, 0.9376, 0.5378], ["O", 0.0555, 0.9684, 0.7412], ["O", 0.6468, 0.0584, 0.3028], ["Mg", 0.7311, 0.3644, 0.5049], ["O", 0.9982, 0.7043, 0.5802], ["Al", 0.5795, 0.2438, 0.8628]]}, "structure_after_r2scan": {"lattice_angstrom": [[11.384, -0.079, -0.116], [-0.079, 11.474, -0.113], [-0.116, -0.113, 11.636]], "sites_fractional": [["O", 0.2731, 0.7805, 0.1327], ["O", 0.6058, 0.4147, 0.1982], ["Al", 0.0267, 0.673, 0.7307], ["O", 0.7774, 0.538, 0.9662], ["O", 0.0139, 0.3008, 0.7652], ["Al", 0.0983, 0.9411, 0.5915], ["O", 0.3985, 0.3503, 0.5385], ["Mg", 0.7112, 0.6254, 0.5014], ["O", 0.4965, 0.1903, 0.385], ["Al", 0.0407, 0.3332, 0.5146], ["O", 0.24, 0.6071, 0.5357], ["Al", 0.0215, 0.2508, 0.9138], ["O", 0.4332, 0.9447, 0.5209], ["Al", 0.1711, 0.9034, 0.8347], ["O", 0.4366, 0.9771, 0.9656], ["Al", 0.9188, 0.0396, 0.7578], ["O", 0.0572, 0.44, 0.4094], ["Mg", 0.2609, 0.2204, 0.5617], ["Al", 0.7783, 0.8812, 0.0659], ["O", 0.2922, 0.9623, 0.7644], ["Al", 0.3844, 0.2143, 0.0542], ["Al", 0.2051, 0.4176, 0.0326], ["Al", 0.8795, 0.655, 0.9479], ["Al", 0.7832, 0.1327, 0.2791], ["O", 0.7337, 0.6325, 0.2095], ["O", 0.8151, 0.7665, 0.4097], ["Al", 0.4899, 0.7138, 0.7663], ["O", 0.1444, 0.7502, 0.8129], ["O", 0.8996, 0.3704, 0.5651], ["Mg", 0.1005, 0.7978, 0.082], ["Al", 0.3054, 0.6907, 0.2544], ["O", 0.3867, 0.4166, 0.2909], ["O", 0.3478, 0.3651, 0.0728], ["O", 0.7675, 0.4936, 0.3962], ["O", 0.5733, 0.816, 0.3788], ["O", 0.5747, 0.8395, 0.8079], ["O", 0.9897, 0.8099, 0.2254], ["O", 0.4373, 0.6271, 0.205], ["Al", 0.8574, 0.7278, 0.2666], ["Al", 0.8773, 0.7989, 0.5457], ["Mg", 0.4156, 0.0685, 0.825], ["Mg", 0.0992, 0.6225, 0.4363], ["O", 0.508, 0.1865, 0.1416], ["Mg", 0.4936, 0.2603, 0.6436], ["Mg", 0.6514, 0.274, 0.1199], ["Mg", 0.4166, 0.428, 0.8937], ["Al", 0.3969, 0.3095, 0.3922], ["O", 0.786, 0.9644, 0.7446], ["O", 0.7755, 0.3893, 0.7715], ["O", 0.8961, 0.6915, 0.8019], ["O", 0.0233, 0.1973, 0.4506], ["O", 0.7368, 0.7646, 0.6094], ["O", 0.5447, 0.7714, 0.0445], ["Mg", 0.6321, 0.629, 0.9756], ["Al", 0.964, 0.9574, 0.2228], ["Mg", 0.3418, 0.9406, 0.0962], ["O", 0.1497, 0.94, 0.9861], ["O", 0.4376, 0.2263, 0.9134], ["O", 0.9224, 0.1293, 0.8773], ["O", 0.6889, 0.2876, 0.9608], ["Mg", 0.7209, 0.9081, 0.361], ["O", 0.7647, 0.2176, 0.4033], ["Mg", 0.3028, 0.4723, 0.604], ["O", 0.7514, 0.8427, 0.2068], ["Mg", 0.7492, 0.7972, 0.7831], ["Al", 0.3167, 0.7383, 0.5388], ["Mg", 0.8948, 0.0972, 0.4892], ["O", 0.2384, 0.5601, 0.9883], ["Mg", 0.2072, 0.419, 0.2991], ["Mg", 0.8205, 0.1002, 0.0053], ["O", 0.1634, 0.3529, 0.6128], ["O", 0.9056, 0.9709, 0.0823], ["Al", 0.5613, 0.8961, 0.9528], ["O", 0.8553, 0.15, 0.657], ["O", 0.1899, 0.5972, 0.2834], ["O", 0.251, 0.2536, 0.3837], ["O", 0.0935, 0.5426, 0.7712], ["O", 0.9587, 0.615, 0.3151], ["O", 0.0001, 0.6613, 0.0405], ["O", 0.874, 0.0219, 0.3281], ["O", 0.3706, 0.6867, 0.8539], ["Mg", 0.1472, 0.1177, 0.3698], ["O", 0.19, 0.0563, 0.536], ["Al", 0.917, 0.4761, 0.3554], ["Al", 0.5027, 0.0979, 0.2583], ["Al", 0.7953, 0.3958, 0.9246], ["Al", 0.7311, 0.4882, 0.2428], ["O", 0.3332, 0.7704, 0.3856], ["O", 0.7728, 0.7653, 0.9667], ["O", 0.6015, 0.6082, 0.799], ["O", 0.9271, 0.3535, 0.976], ["O", 0.4532, 0.7295, 0.6182], ["Al", 0.1355, 0.0697, 0.0812], ["Al", 0.2314, 0.6109, 0.842], ["O", 0.1121, 0.4114, 0.1514], ["Al", 0.6445, 0.478, 0.7304], ["O", 0.653, 0.4929, 0.5857], ["O", 0.8023, 0.1956, 0.1496], ["Al", 0.7043, 0.0824, 0.6711], ["O", 0.2199, 0.8493, 0.5818], ["O", 0.8677, 0.4161, 0.2225], ["O", 0.0512, 0.1869, 0.0515], ["Al", 0.8794, 0.3035, 0.6961], ["Mg", 0.5933, 0.7381, 0.2113], ["O", 0.6802, 0.0102, 0.5283], ["O", 0.4982, 0.5224, 0.0166], ["Al", 0.1437, 0.3961, 0.7661], ["O", 0.1645, 0.3325, 0.9094], ["O", 0.4159, 0.9726, 0.2592], ["Mg", 0.3906, 0.6702, 0.0288], ["O", 0.6848, 0.9822, 0.0022], ["O", 0.5414, 0.3689, 0.7772], ["O", 0.3758, 0.1373, 0.6588], ["Mg", 0.9616, 0.3095, 0.1328], ["O", 0.283, 0.1103, 0.0927], ["Al", 0.6334, 0.1411, 0.4525], ["Mg", 0.0528, 0.5741, 0.1731], ["O", 0.1013, 0.0305, 0.2258], ["Mg", 0.5822, 0.8511, 0.5668], ["O", 0.5976, 0.1226, 0.7753], ["Al", 0.4599, 0.4716, 0.1633], ["O", 0.2958, 0.4698, 0.7739], ["O", 0.6447, 0.2244, 0.5827], ["Al", 0.4362, 0.8852, 0.3805], ["Al", 0.3192, 0.9929, 0.6138], ["O", 0.9529, 0.9369, 0.5386], ["O", 0.0561, 0.9668, 0.741], ["O", 0.6459, 0.058, 0.3026], ["Mg", 0.7317, 0.3639, 0.5046], ["O", 0.9945, 0.7032, 0.5828], ["Al", 0.5808, 0.2458, 0.8614]]}, "run_times": ["r²SCAN and HSE06 on the channel's crystal in our DFT code (4 atoms): 11 s on 16 vCPUs (Intel Xeon).", "melt, quench and vibrations of the glass with PET-MAD, 6 runs (131 atoms): 1,795 to 3,274 s each on 4 vCPUs (AMD EPYC, Intel Xeon).", "r²SCAN relaxation of the glass in our DFT code, 6 runs (131 atoms): 74 to 202 s each on 16 vCPUs (AMD EPYC, Intel Xeon).", "levels of the glass in our DFT code, once with HSE06 and twice with dielectric-dependent PBE0, 6 runs (131 atoms): 227 to 406 s each on 16 vCPUs (AMD EPYC).", "melt and quench of the insulator on the channel with PET-MAD, 10 runs (308 atoms): 915 to 2,084 s each on 16 vCPUs (AMD EPYC, Intel Xeon).", "r²SCAN relaxation of the stack in our DFT code, 10 runs (398 atoms): 268 to 1,074 s each on 16 vCPUs (AMD EPYC, Intel Xeon)."]}